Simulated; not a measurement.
{"formula": "WMo2Se2S4", "space_group": "P3m1", "property": "Raman spectrum", "method": {"name": "harmonic modes at Γ, from force constants by displacements in r²SCAN+rVV10, and Born charges and Raman tensors by perturbation theory in r²SCAN, with Placzek's formula for a powder's areas at 532 nm and 300 K, off resonance", "program": "The DFT code, with our own scripts for the modes, their symmetries and their areas", "known_error": "In our tests on 40 insulators, half of 110 measured Raman lines were met within 1.4%, and nine in ten within 7%; the line of largest area was the one that is measured strongest in 8 of 10 crystals (whose spectra we took from memory), and no efficiency was set against a measured one."}, "notes": ["Strongest means of largest area. Widths aren't calculated, and a narrow line may stand taller.", "Only a few kinds of bond are examined in naming a mode's motion, so it may also stretch others.", "Polar modes are given at their transverse frequencies, with only the Raman area that is scattered within about 15 cm⁻¹ of those. Their longitudinal and oblique waves scatter at other frequencies, and are left out of the lines, the total and the shares.", "Stability away from Γ wasn't calculated.", "The values leave out spin–orbit coupling.", "The remaining notes are on the crystal's structure and ground state.", "With spin–orbit coupling a gap in r²SCAN+rVV10 is usually too narrow, so it needn't be nearer the real one than the gap without."], "caution": "Some of these results are doubtful; see the notes after them.", "values": {"lines_allowed_by_symmetry": 16, "strongest_line_cm-1": 255, "strongest_line_percent_of_area": 30, "strongest_line_efficiency_1e-9_per_cm_per_sr": 1300, "total_efficiency_1e-9_per_cm_per_sr": 4300, "lines": [{"frequency_cm-1": 4, "symmetry": "E", "area_percent_of_strongest": null, "kinetic_energy_and_motion": "Mo 37%, S 24%, W 21%"}, {"frequency_cm-1": 26, "symmetry": "E", "area_percent_of_strongest": null, "kinetic_energy_and_motion": "Mo 55%, S 36%"}, {"frequency_cm-1": 34, "symmetry": "A1", "area_percent_of_strongest": null, "kinetic_energy_and_motion": "Mo 32%, W 26%, Se 21%"}, {"frequency_cm-1": 46, "symmetry": "A1", "area_percent_of_strongest": null, "kinetic_energy_and_motion": "Mo 60%, S 39%"}, {"frequency_cm-1": 177, "symmetry": "E", "area_percent_of_strongest": "<1", "kinetic_energy_and_motion": "Se 100%; stretches W–Se"}, {"frequency_cm-1": 253, "symmetry": "E", "area_percent_of_strongest": 15, "kinetic_energy_and_motion": "Se 54%, W 46%; stretches W–Se"}, {"frequency_cm-1": 255, "symmetry": "A1", "area_percent_of_strongest": 100, "kinetic_energy_and_motion": "Se 100%; stretches W–Se"}, {"frequency_cm-1": 280, "symmetry": "E", "area_percent_of_strongest": "<1", "kinetic_energy_and_motion": "S 100%; stretches Mo–S"}, {"frequency_cm-1": 282, "symmetry": "E", "area_percent_of_strongest": "<1", "kinetic_energy_and_motion": "S 100%; stretches Mo–S"}, {"frequency_cm-1": 316, "symmetry": "A1", "area_percent_of_strongest": "<1", "kinetic_energy_and_motion": "Se 54%, W 46%; stretches W–Se"}, {"frequency_cm-1": 377, "symmetry": "E", "area_percent_of_strongest": 92, "kinetic_energy_and_motion": "S 60%, Mo 40%; stretches Mo–S"}, {"frequency_cm-1": 377, "symmetry": "E", "area_percent_of_strongest": 52, "kinetic_energy_and_motion": "S 60%, Mo 40%; stretches Mo–S"}, {"frequency_cm-1": 409, "symmetry": "A1", "area_percent_of_strongest": "<1", "kinetic_energy_and_motion": "S 100%; stretches Mo–S"}, {"frequency_cm-1": 412, "symmetry": "A1", "area_percent_of_strongest": 70, "kinetic_energy_and_motion": "S 100%; stretches Mo–S"}, {"frequency_cm-1": 464, "symmetry": "A1", "area_percent_of_strongest": "<1", "kinetic_energy_and_motion": "S 60%, Mo 40%; stretches Mo–S"}, {"frequency_cm-1": 466, "symmetry": "A1", "area_percent_of_strongest": "<1", "kinetic_energy_and_motion": "S 61%, Mo 39%; stretches Mo–S"}], "optical_modes_by_where_symmetry_allows_them": {"Raman and infrared": "8A1 + 8E"}, "mean_electronic_permittivity": 11.34}, "structure": {"cell": {"a": 3.214, "c": 19.592}, "sites": [["W", "1a", 0, 0, 0], ["Mo", "1a", 0, 0, 0.3573], ["Mo", "1b", "1/3", "2/3", 0.6729], ["Se", "1b", "1/3", "2/3", 0.0866], ["Se", "1b", "1/3", "2/3", 0.9134], ["S", "1a", 0, 0, 0.5942], ["S", "1a", 0, 0, 0.7517], ["S", "1b", "1/3", "2/3", 0.2786], ["S", "1b", "1/3", "2/3", 0.436]], "relaxed_in": "r²SCAN+rVV10", "starting_structure": "a calculated one from the Alexandria database"}, "ground_state": {"method": "r²SCAN+rVV10", "program": "dft", "energy_above_hull_meV_per_atom": 41, "magnetic_order": "none"}, "notes_on_the_results": {"notes": ["Its lines under 50 cm⁻¹ aren't counted among the strongest, in the shares or in the efficiencies. They lie close to the laser's own line, and their areas go nearly as the inverse square of an unsure frequency. As calculated, and in percent of the strongest line above 50 cm⁻¹, those areas are 186 at 4, 18 at 26, 8 at 34 and 1 at 46 cm⁻¹.", "The line at 377 cm⁻¹ is 92% as strong as the strongest, so a small error could make them change places.", "In the vibration at 255 cm⁻¹, with the largest move of an atom taken as 0.1 Å, the first-order changes of length include +0.07 Å for W–Se (2.51 Å long).", "For the three strongest lines above 50 cm⁻¹, the sites with at least 15% of the kinetic energy are: Se2 (50%) and Se1 (50%) in the A1 line at 255 cm⁻¹; Mo2 (40%), S1 (30%) and S2 (30%) in the E line at 377 cm⁻¹; S2 (26%), S3 (25%), S1 (25%) and S4 (24%) in the A1 line at 412 cm⁻¹. An element's sites are numbered in the structure's order.", "With a least direct gap of only 0.72 eV in r²SCAN+rVV10, the Raman strengths are rough, and in our test a gap of 1.2 eV gave ZnO the wrong strongest line. They grow fast as a gap narrows, so any error in the gap shows in them, and a laser of 2.33 eV that is near the real gap, or above it, gives other strengths, by resonance.", "The lowest frequency is too near zero to tell whether the crystal would distort, since for such a vibration a real one under 20 cm⁻¹ can't be told from an imaginary one.", "The remaining notes are on the crystal's structure and ground state.", "In a separate calculation of its elastic constants at 0 K, a strain lowered the structure's energy, so it came out mechanically unstable. These values are for it undistorted.", "Another structure of this formula, one from the Materials Project in space group P3m1 too but with its atoms arranged differently, lies 6 meV per atom below the crystal.", "At its size, the gap in r²SCAN+rVV10 is typically 20 to 40% too narrow, by our tests, and can be under half the real one."]}, "run_times": {"this_property": ["r²SCAN+rVV10 finite-difference Γ-point phonons with their ground state (9 atoms, 288 k-points): 57 s on 16 vCPUs (AMD EPYC).", "r²SCAN DFPT permittivity and Born charges with their ground state (9 atoms, 288 k-points, further k-points of its own for the field's response): 92 s on 16 vCPUs (Intel Xeon).", "r²SCAN DFPT Raman tensors and χ⁽²⁾ with their ground state (9 atoms, 98 k-points, 675-point k-mesh for the density and further k-points of its own for the field's response): 1.8 min on 16 vCPUs (AMD EPYC).", "Together these used 69 vCPU-minutes."]}}